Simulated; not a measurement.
{"series": "GaN with 8 X on cation sites and 8 Ti on cation sites, in a cell of 48 formula units, as a film at 0% strain", "what_changes": "the element X", "about": "These values are gathered from the members' own records, and the series may have further members that aren't given here. A pair of members is compared in the methods that have both. The methods disagree on it if two put it in opposite orders, each by more than any stated margin, and it's otherwise too close to tell if one is within that margin. Signs are counted likewise. A percentage is null where the mean size is within the margin. Agreement between methods doesn't show that they're right.", "quantities": [{"quantity": "the wurtzite phase's gap, in eV", "methods_and_checks": ["DFT, from structures that the learned potential PET-MAD proposed. Each semilocal functional has its own relaxations, and any other method is a single point on those of r²SCAN+rVV10. A film is a bulk cell, strained from its own composition's stress-free wurtzite phase. The gap counts a defect's level. The nearest checks against measurements follow. The HSE06 gap, against AlScN, AlBN, AlYN and ZnMgO films: 12% off on 13 values (mark 10%); the changes are 39% off; 7 of 8 go the right way. This missed our marks."], "members": [{"member": "Mg", "r²SCAN+rVV10": 1.85, "r²SCAN": 1.86, "PBEsol": 1.57, "LDA": 1.54, "HSE06": 2.75}, {"member": "Ca", "r²SCAN+rVV10": 1.74, "r²SCAN": 1.75, "PBEsol": 1.47, "LDA": 1.44, "HSE06": 2.61}, {"member": "Zn", "r²SCAN+rVV10": 1.57, "r²SCAN": 1.59, "PBEsol": 1.33, "LDA": 1.28, "HSE06": 2.47}], "agreement": {"margin": 0.03, "all methods": {"on_each_member's_sign": {"agree": 3, "disagree": 0}, "on_each_pair's_order": {"agree": 3, "disagree": 0}}, "r²SCAN against r²SCAN+rVV10": {"on_each_member's_sign": {"agree": 3, "disagree": 0}, "on_each_pair's_order": {"agree": 3, "disagree": 0}, "mean_difference": 0.0133, "mean_absolute_difference_as_percent_of_the_mean_size": 0.8, "mean_absolute_difference_in_changes_between_members_as_percent_of_their_mean_size": 3.6}, "PBEsol against r²SCAN+rVV10": {"on_each_member's_sign": {"agree": 3, "disagree": 0}, "on_each_pair's_order": {"agree": 3, "disagree": 0}, "mean_difference": -0.263, "mean_absolute_difference_as_percent_of_the_mean_size": 15.3, "mean_absolute_difference_in_changes_between_members_as_percent_of_their_mean_size": 14.3}, "LDA against r²SCAN+rVV10": {"on_each_member's_sign": {"agree": 3, "disagree": 0}, "on_each_pair's_order": {"agree": 3, "disagree": 0}, "mean_difference": -0.3, "mean_absolute_difference_as_percent_of_the_mean_size": 17.4, "mean_absolute_difference_in_changes_between_members_as_percent_of_their_mean_size": 7.1}, "HSE06 against r²SCAN+rVV10": {"on_each_member's_sign": {"agree": 3, "disagree": 0}, "on_each_pair's_order": {"agree": 3, "disagree": 0}, "mean_difference": 0.89, "mean_absolute_difference_as_percent_of_the_mean_size": 51.7, "mean_absolute_difference_in_changes_between_members_as_percent_of_their_mean_size": 10.7}}}, {"quantity": "the barrier to uniform reversal by the layered hexagonal structure, in meV per formula unit", "methods_and_checks": ["DFT, from structures that the learned potential PET-MAD proposed. Each semilocal functional has its own relaxations, and any other method is a single point on those of r²SCAN+rVV10. A film is a bulk cell, strained from its own composition's stress-free wurtzite phase. A barrier is its top over the starting state, so it leaves out the larger climb from any lower structure on the way. Barriers have no measured values. The nearest checks against measurements follow, for r²SCAN+rVV10. The steepest slope of a uniform reversal's energy against its polarisation, in stress-free cells, against alloy films' coercive fields: 4.0 times as large on 9 values (mark 50%). This missed our marks. In clamped AlScN it's 6 times. Films switch by nuclei and moving walls. That slope's relative changes, against those of coercive fields: the changes are 39% off; 12 of 14 go the right way. This met our marks."], "members": [{"member": "Mg", "r²SCAN+rVV10": 373.3, "r²SCAN": 375.7, "PBEsol": 351.8, "LDA": 363.2, "HSE06": 382.3}, {"member": "Ca", "r²SCAN+rVV10": 380.1, "r²SCAN": 382.7, "PBEsol": 354.8, "LDA": 364.0, "HSE06": 394.0}, {"member": "Zn", "r²SCAN+rVV10": 409.2, "r²SCAN": 407.9, "PBEsol": 385.3, "LDA": 402.5, "HSE06": 418.6}], "agreement": {"margin": 2.0, "all methods": {"on_each_member's_sign": {"agree": 3, "disagree": 0}, "on_each_pair's_order": {"agree": 2, "disagree": 0, "too_close_to_tell": 1}}, "r²SCAN against r²SCAN+rVV10": {"on_each_member's_sign": {"agree": 3, "disagree": 0}, "on_each_pair's_order": {"agree": 3, "disagree": 0}, "mean_difference": 1.23, "mean_absolute_difference_as_percent_of_the_mean_size": 0.5, "mean_absolute_difference_in_changes_between_members_as_percent_of_their_mean_size": 10.9}, "PBEsol against r²SCAN+rVV10": {"on_each_member's_sign": {"agree": 3, "disagree": 0}, "on_each_pair's_order": {"agree": 3, "disagree": 0}, "mean_difference": -23.6, "mean_absolute_difference_as_percent_of_the_mean_size": 6.1, "mean_absolute_difference_in_changes_between_members_as_percent_of_their_mean_size": 10.6}, "LDA against r²SCAN+rVV10": {"on_each_member's_sign": {"agree": 3, "disagree": 0}, "on_each_pair's_order": {"agree": 2, "disagree": 0, "too_close_to_tell": 1}, "mean_difference": -11.0, "mean_absolute_difference_as_percent_of_the_mean_size": 2.8, "mean_absolute_difference_in_changes_between_members_as_percent_of_their_mean_size": 26.2}, "HSE06 against r²SCAN+rVV10": {"on_each_member's_sign": {"agree": 3, "disagree": 0}, "on_each_pair's_order": {"agree": 3, "disagree": 0}, "mean_difference": 10.8, "mean_absolute_difference_as_percent_of_the_mean_size": 2.8, "mean_absolute_difference_in_changes_between_members_as_percent_of_their_mean_size": 13.6}}}, {"quantity": "the barrier on the lowest free path found, in meV per formula unit", "methods_and_checks": ["DFT, from structures that the learned potential PET-MAD proposed. Each semilocal functional has its own relaxations, and any other method is a single point on those of r²SCAN+rVV10. A film is a bulk cell, strained from its own composition's stress-free wurtzite phase. A barrier is its top over the starting state, so it leaves out the larger climb from any lower structure on the way. On a free path the rows of atoms needn't reverse in step, so its barrier depends on the cell's size. The main method is r²SCAN+rVV10. The other methods have only the saddle that is highest in the main one. Barriers have no measured values. The nearest checks against measurements follow, for r²SCAN+rVV10. The steepest slope of a uniform reversal's energy against its polarisation, in stress-free cells, against alloy films' coercive fields: 4.0 times as large on 9 values (mark 50%). This missed our marks. In clamped AlScN it's 6 times. Films switch by nuclei and moving walls. That slope's relative changes, against those of coercive fields: the changes are 39% off; 12 of 14 go the right way. This met our marks."], "members": [{"member": "Mg", "r²SCAN+rVV10": 95.2, "r²SCAN": 91.0, "PBEsol": 88.5, "LDA": 94.0, "HSE06": 89.2}, {"member": "Ca", "r²SCAN+rVV10": 72.6, "r²SCAN": 69.8, "PBEsol": 66.8, "LDA": 71.2, "HSE06": 68.9}, {"member": "Zn", "r²SCAN+rVV10": 99.1, "r²SCAN": 93.6, "PBEsol": 92.0, "LDA": 98.3, "HSE06": 90.8}], "agreement": {"margin": 2.0, "all methods": {"on_each_member's_sign": {"agree": 3, "disagree": 0}, "on_each_pair's_order": {"agree": 2, "disagree": 0, "too_close_to_tell": 1}}, "r²SCAN against r²SCAN+rVV10": {"on_each_member's_sign": {"agree": 3, "disagree": 0}, "on_each_pair's_order": {"agree": 3, "disagree": 0}, "mean_difference": -4.17, "mean_absolute_difference_as_percent_of_the_mean_size": 4.7, "mean_absolute_difference_in_changes_between_members_as_percent_of_their_mean_size": 10.2}, "PBEsol against r²SCAN+rVV10": {"on_each_member's_sign": {"agree": 3, "disagree": 0}, "on_each_pair's_order": {"agree": 3, "disagree": 0}, "mean_difference": -6.53, "mean_absolute_difference_as_percent_of_the_mean_size": 7.3, "mean_absolute_difference_in_changes_between_members_as_percent_of_their_mean_size": 4.9}, "LDA against r²SCAN+rVV10": {"on_each_member's_sign": {"agree": 3, "disagree": 0}, "on_each_pair's_order": {"agree": 3, "disagree": 0}, "mean_difference": -1.13, "mean_absolute_difference_as_percent_of_the_mean_size": 1.3, "mean_absolute_difference_in_changes_between_members_as_percent_of_their_mean_size": 2.3}, "HSE06 against r²SCAN+rVV10": {"on_each_member's_sign": {"agree": 3, "disagree": 0}, "on_each_pair's_order": {"agree": 2, "disagree": 0, "too_close_to_tell": 1}, "mean_difference": -6.0, "mean_absolute_difference_as_percent_of_the_mean_size": 6.7, "mean_absolute_difference_in_changes_between_members_as_percent_of_their_mean_size": 17.4}}}, {"quantity": "the polarisation that reverses by the layered hexagonal structure, in μC/cm²", "methods_and_checks": ["DFT, from structures that the learned potential PET-MAD proposed. Each semilocal functional has its own relaxations, and any other method is a single point on those of r²SCAN+rVV10. A film is a bulk cell, strained from its own composition's stress-free wurtzite phase. The nearest checks against measurements follow, for r²SCAN+rVV10. The polarisation, against the remanent one of AlScN, AlBN, AlYN, AlGdN, GaScN and ZnMgO films: 7% off on 15 values (mark 10%); the changes are 37% off; 6 of 6 go the right way. This met our marks."], "members": [{"member": "Mg", "r²SCAN+rVV10": 127.3, "r²SCAN": 126.9, "PBEsol": 127.0, "LDA": 129.4}, {"member": "Ca", "r²SCAN+rVV10": 120.4, "r²SCAN": 120.1, "PBEsol": 120.4, "LDA": 122.5}, {"member": "Zn", "r²SCAN+rVV10": 130.1, "r²SCAN": 129.6, "PBEsol": 130.0, "LDA": 132.6}], "agreement": {"margin": 0.3, "all methods": {"on_each_member's_sign": {"agree": 3, "disagree": 0}, "on_each_pair's_order": {"agree": 3, "disagree": 0}}, "r²SCAN against r²SCAN+rVV10": {"on_each_member's_sign": {"agree": 3, "disagree": 0}, "on_each_pair's_order": {"agree": 3, "disagree": 0}, "mean_difference": -0.4, "mean_absolute_difference_as_percent_of_the_mean_size": 0.3, "mean_absolute_difference_in_changes_between_members_as_percent_of_their_mean_size": 2.1}, "PBEsol against r²SCAN+rVV10": {"on_each_member's_sign": {"agree": 3, "disagree": 0}, "on_each_pair's_order": {"agree": 3, "disagree": 0}, "mean_difference": -0.133, "mean_absolute_difference_as_percent_of_the_mean_size": 0.1, "mean_absolute_difference_in_changes_between_members_as_percent_of_their_mean_size": 3.1}, "LDA against r²SCAN+rVV10": {"on_each_member's_sign": {"agree": 3, "disagree": 0}, "on_each_pair's_order": {"agree": 3, "disagree": 0}, "mean_difference": 2.23, "mean_absolute_difference_as_percent_of_the_mean_size": 1.8, "mean_absolute_difference_in_changes_between_members_as_percent_of_their_mean_size": 4.1}}}]}